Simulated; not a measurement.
{"formula": "Y3Ag3Ga8", "space_group": "Immm", "property": "Seebeck coefficient against doping and temperature", "of": {"carriers": "holes"}, "method": {"name": "Boltzmann equation at a constant relaxation time, on r²SCAN's bands with spin–orbit coupling", "program": "The DFT code and BoltzTraP2 26.3.1", "known_error": "In our tests on six undoped semimetals at 300 K, it had the wrong sign in four, and missed the measured coefficients by 9 to 177 μV/K. In later tests with the DFT code on ScAs and WSi₂, whose bands overlap by over 1 eV, it had the right signs, and missed their small coefficients by up to 7 μV/K. Our only test on a doped crystal whose bands overlap by over 0.1 eV in r²SCAN was Cu₃SbSe₄, which is really a semiconductor, and there it missed measured coefficients by up to 340 μV/K."}, "notes": ["Each mass is that of one parabolic band with as many holes and the same conductivity or Seebeck coefficient. Those are of the holes alone, and count the undoped crystal's own among them.", "The values without an axis are for grains of all orientations side by side.", "While one sign of carrier conducts, the coefficient depends on how the relaxation time changes with energy, and not on its length. The second set of values has scattering in proportion to the density of states, which in doped crystals missed measurements by more, nearly always falling short, and sometimes had the wrong sign. Among undoped semimetals it had the measured sign in CoSi, NbP, NbAs, TaAs and ScAs, but on r²SCAN's bands not in Fe₂VAl.", "Doping only moves the Fermi level in the static crystal's bands, which is crude at 10²¹ per cm³. Phonon drag and polarons are left out, and whether the crystal can be so doped or so heated isn't calculated."], "caution": "Some of these results are doubtful; see the notes after them.", "values": {"seebeck_coefficient_microvolt_per_K": null}, "structure": {"cell": {"a": 4.278, "b": 9.511, "c": 12.927}, "sites": [["Y", "2a", 0, 0, 0], ["Y", "4i", 0, 0, 0.3011], ["Ag", "2d", 0.5, 0, 0.5], ["Ag", "4h", 0, 0.1977, 0.5], ["Ga", "8l", 0, 0.2808, 0.143], ["Ga", "8l", 0, 0.3692, 0.3407]], "relaxed_in": "r²SCAN", "starting_structure": "a calculated one from the Materials Project"}, "ground_state": {"method": "r²SCAN", "program": "dft", "energy_above_hull_meV_per_atom": 1, "magnetic_order": "none"}, "notes_on_the_results": {"notes": ["The interpolation misses further points by about 16 meV, which is more than our check allows. So the figures are only a guide, and aren't counted as this crystal's values.", "The undoped crystal's own electrons and holes change the coefficient by 10 μV/K or more up to 10²¹ per cm³ at 300 K, up to 10²¹ at 600 K and up to 10²¹ at 900 K, and the second set's often at heavier doping and lower temperature too. Those values, of which some even have their sign reversed, hang on the overlap, and on giving electrons and holes the same relaxation time. r²SCAN can close a real gap.", "The bands have an overlap of 0.92 eV, against an overlap of 0.78 eV without spin–orbit coupling. A narrow gap or an overlap can change much with the method, and these results with it.", "Within 0.3 eV of their top, the valence bands have maxima at a point near k = (0, 0.03, 0.39) (2 valleys), at a point near k = (0, 0.29, 0.25) (4 valleys, 0.13 eV lower), at a point near k = (0.08, 0.29, 0) (4 valleys, 0.14 eV lower), at a point near k = (0.14, 0, 0.18) (4 valleys, 0.17 eV lower) and further off at other points. Here k is in the reciprocal axes of the conventional cell. Valleys with a barrier of under 15 meV between them count as one.", "BoltzTraP2 interpolated the bands from 710 k-points that symmetry leaves distinct, and misses further points in and around the overlap by about 16 meV.", "If the real crystal has a gap, even HSE06 may leave it too narrow or closed, since the structure was relaxed without one, which can move the bonds that set it.", "The undoped values hang on the overlap, and the coefficient above all on the assumption that electrons and holes have the same relaxation time. At 300, 600 and 900 K the two sets disagree even in its sign, so the bands alone don't settle it.", "The highest power factor is sought among the dopings of 10¹⁷ to 10²¹ per cm³ that give the coefficient the carriers' own sign, and leave the Fermi level within 0.5 eV of the overlap. At 300, 600 and 900 K it is still rising at one of those limits. At 300, 600 and 900 K its coefficient is under 100 μV/K in size, so the carriers' own conduction of heat would leave a poor thermoelectric."]}, "run_times": {"this_property": ["r²SCAN+SOC single point with band energies, 6 runs (14 atoms, 288 k-points): from 36 s (bands at 30 k-points) to 95 s (bands at 194 k-points) on 16 vCPUs (AMD EPYC), summing to 8.0 min.", "BoltzTraP2, band interpolation and Boltzmann transport (14 atoms, 13 bands, 710 irreducible k-points): 22 s on 4 vCPUs (AMD EPYC).", "BoltzTraP2, band interpolation and search for valleys (14 atoms, 13 bands, 710 irreducible k-points): 15 s on 4 vCPUs (AMD EPYC).", "Together these used 2.2 vCPU-hours."]}}